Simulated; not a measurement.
{"series": "A metal's adatom takes a ligand from the terrace and desorbs (the metal and its face: Au on Au(111); the element that it takes: Cl; its other ligands, which are O atoms: 0; the atoms of that element on the cell's terrace: 4)", "what_changes": "the atoms of that element that it already has", "about": "These values are gathered from the members' own records, and the series may have further members that aren't given here. A pair of members is compared in the methods that have both. The methods disagree on it if two put it in opposite orders, each by more than any stated margin, and it's otherwise too close to tell if one is within that margin. Signs are counted likewise. A percentage is null where the mean size is within the margin. Agreement between methods doesn't show that they're right.", "quantities": [{"quantity": "the barrier to the ligand's uptake, from the lowest earlier minimum, in eV"}, {"quantity": "the reaction energy of the ligand's uptake, to the lowest adsorbed product found, in eV", "methods_and_checks": ["Plane-wave PAW DFT on slabs in the DFT code, with no zero-point terms. A learned potential proposed the structures, r²SCAN+rVV10 converged them, and any other method is a single point on those. This sort of step hasn't been checked against measurements. In a related check of 14 measured bonds of H, O, Cl and I atoms to metals, r²SCAN+rVV10 overbound by a mean 12% (28% in the four with a halogen), where RPBE erred by 5%. RPBE has no dispersion term, so can put a state that dispersion binds, as it does a large adsorbed molecule, far too high. The methods' agreement is therefore also counted without it."]}, {"quantity": "the desorption energy of the lowest adsorbed product found, in eV", "methods_and_checks": ["Plane-wave PAW DFT on slabs in the DFT code, with no zero-point terms. A learned potential proposed the structures, r²SCAN+rVV10 converged them, and any other method is a single point on those. This sort of step hasn't been checked against measurements. In a related check of 14 measured bonds of H, O, Cl and I atoms to metals, r²SCAN+rVV10 overbound by a mean 12% (28% in the four with a halogen), where RPBE erred by 5%. RPBE has no dispersion term, so can put a state that dispersion binds, as it does a large adsorbed molecule, far too high. The methods' agreement is therefore also counted without it."], "agreement": {"margin": 0.03, "all methods but RPBE": {"on_each_pair's_order": {"agree": 1, "disagree": 0}}, "all methods": {"on_each_pair's_order": {"agree": 0, "disagree": 1}}, "rev-vdW-DF2 against r²SCAN+rVV10": {"on_each_pair's_order": {"agree": 1, "disagree": 0}, "mean_difference": -0.515, "mean_absolute_difference_as_percent_of_the_mean_size": 16.6}, "RPBE against r²SCAN+rVV10": {"on_each_pair's_order": {"agree": 0, "disagree": 1}, "mean_difference": -2.06, "mean_absolute_difference_as_percent_of_the_mean_size": 66.6}}}, {"quantity": "the reaction energy, to the product in the gas, in eV", "methods_and_checks": ["Plane-wave PAW DFT on slabs in the DFT code, with no zero-point terms. A learned potential proposed the structures, r²SCAN+rVV10 converged them, and any other method is a single point on those. This sort of step hasn't been checked against measurements. In a related check of 14 measured bonds of H, O, Cl and I atoms to metals, r²SCAN+rVV10 overbound by a mean 12% (28% in the four with a halogen), where RPBE erred by 5%. RPBE has no dispersion term, so can put a state that dispersion binds, as it does a large adsorbed molecule, far too high. The methods' agreement is therefore also counted without it."], "agreement": {"margin": 0.03, "all methods but RPBE": {"on_each_pair's_order": {"agree": 1, "disagree": 0}}, "all methods": {"on_each_pair's_order": {"agree": 1, "disagree": 0}}, "rev-vdW-DF2 against r²SCAN+rVV10": {"on_each_pair's_order": {"agree": 1, "disagree": 0}, "mean_difference": -0.515, "mean_absolute_difference_as_percent_of_the_mean_size": 16.5}, "RPBE against r²SCAN+rVV10": {"on_each_pair's_order": {"agree": 1, "disagree": 0}, "mean_difference": -1.95, "mean_absolute_difference_as_percent_of_the_mean_size": 62.6}}}]}